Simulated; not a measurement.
{"formula": "InAlP2", "space_group": "I-42d", "property": "relaxed structure and ground state", "method": {"name": "PBEsol", "program": "dft", "in_general": "The crystal is relaxed with density functional theory in a plane-wave PAW code, using PBEsol, a GGA functional, with spin. DFT starts from a learned potential's guess (PET-MAD or PET-OMat) where that lies near the starting structure, and from the starting structure too where the guess goes far. A few collinear magnetic orders are tried wherever a moment survives, and the relaxation keeps the starting symmetry unless such an order lowers it. All this is at 0 K, for perfectly ordered crystals, without zero-point energy, spin–orbit coupling, a Hubbard U or long-range dispersion forces.", "caveats": ["The real crystal is zinc blende with In and Al at random. This is an ordered model of it, of the chalcopyrite type."]}, "structure": {"cell": {"a": 5.669, "c": 11.301}, "sites": [["In", "4a", 0, 0, 0], ["Al", "4b", 0, 0, 0.5], ["P", "8d", 0.2763, 0.25, 0.125]], "relaxed_in": "PBEsol", "starting_structure": "a calculated one from the Alexandria database", "before_relaxation": {"space_group": "I-42d", "cell": {"a": 5.725, "c": 11.394}, "sites": [["In", "4a", 0, 0, 0], ["Al", "4b", 0, 0, 0.5], ["P", "8d", 0.2781, 0.25, 0.125]]}}, "values": {"volume_Å3_per_atom": 22.7, "density_g_per_cm3": 3.73, "formation_energy_eV_per_atom": -0.394, "band_gap_eV": 1.57, "least_direct_gap_eV": 1.57, "magnetic_order": "none"}, "notes_on_the_results": {"notes": ["Relaxed InAlP₂: space group I-42d, 8 atoms in the primitive cell, 22.70 Å³ per atom, 3.73 g/cm³", "Neighbours: In has 4 P at 2.54 Å [InP₄ tetrahedron]. Al has 4 P at 2.37 Å [AlP₄ tetrahedron]. P has 2 Al at 2.37 Å and 2 In at 2.54 Å.", "Formation energy: −0.394 eV per atom, from tetragonal In (space group I4/mmm), fcc Al (space group Fm-3m) and black P (space group Cmce; measured enthalpies usually start from red P or else from white P, which lies higher).", "Magnetism: no moments survive from a start with parallel spins.", "Band gap (PBEsol): 1.57 eV, direct, at Γ."]}, "run_times": {"this_calculation": ["The learned potential PET-MAD, first guess at the structure, which DFT may not use (8 atoms): 18 s on 4 vCPUs (Intel Xeon).", "PBEsol single point, 2 runs (8 atoms): 4 s (75 k-points, spin-polarised) and 5 s (200 k-points) on 4 vCPUs (AMD EPYC).", "PBEsol relaxation (8 atoms, 75 k-points, 5 steps): 5 s on 4 vCPUs (AMD EPYC).", "PBEsol single point with band energies, 2 runs (8 atoms, 75 k-points): 4 s (bands at 11 k-points) and 6 s (bands at 38 k-points) on 4 vCPUs (AMD EPYC).", "Together these used 2.8 vCPU-minutes."]}}